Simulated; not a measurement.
{"series": "Crystals of Co with 2 ligands bound by 1 N, 1 ligand bound by 2 N", "what_changes": "the ligands, or the crystal's form", "about": "These values are gathered from the members' own records, and the series may have further members that aren't given here. A pair of members is compared in the methods that have both. The methods disagree on it if two put it in opposite orders, each by more than any stated margin, and it's otherwise too close to tell if one is within that margin. Signs are counted likewise. A percentage is null where the mean size is within the margin. Agreement between methods doesn't show that they're right.", "quantities": [{"quantity": "the static energy of sublimation, in kJ/mol", "methods_and_checks": ["Plane-wave PAW DFT in VASP 6.6.1, at 520 eV, without spin–orbit coupling. rev-vdW-DF2 relaxed the crystal, with its cell and in its starting symmetry unless a mode at Γ proved clearly unstable, and the free molecule. r²SCAN-D4, r²SCAN+rVV10 and, in all but the dearest crystals, PBE0-D4 are single points on those structures. The compound is taken to stay this crystal and to evaporate whole: melting, other crystal forms, the loss of a ligand and decomposition weren't calculated, so a value doesn't show that it can be sublimed. In a check against measurements, rev-vdW-DF2 met our marks for enthalpies and temperatures, but missed our mark for changes between like compounds. They're mostly halides, carbonyls, cyclopentadienyls and β-diketonates, with no amide or alkoxide. Some vibrations, single points and gases' shapes were redone after its first scores. On 69 measured crystals the enthalpy's mean error was 13% in rev-vdW-DF2, 13% in r²SCAN-D4, 19% in r²SCAN+rVV10 and 11% in PBE0-D4, with biases of +8%, +3%, +17% and +3%. Part of that is the measurements', as two of one compound differ by 13% on average, in the 39 that have several. In rev-vdW-DF2 the change between 92 like pairs was off by 14 kJ/mol (81% of its mean size), with the right sign in 40 of the 53 changes of 10 kJ/mol or more. On 29, the kelvins at which a measured pressure is reached were off by 8%, 12%, 8% and 12%, in that order of methods, and the pressures by a mean 1.0, 1.6, 1.0 and 1.7 powers of ten. For the 16 metal-organics, hypothetical packings included, log10 of the calculated pressure over the measured one averaged +1.2, +1.9, +0.1 and +2.4, and 9 M(acac)3's entropies of sublimation were 12 to 20% too high, which r²SCAN+rVV10's high enthalpies offset. Hypothetical packings were off by 24% in 25 enthalpies and 15% in 6 temperatures, in rev-vdW-DF2. The worst temperature, ZrBr4's, was off by -44%."], "members": [{"member": "Co(tmeda)(C4H14NSi2)2 (tmeda is CN(C)CCN(C)C; C4H14NSi2 is C[SiH](C)[N-][SiH](C)C) in P2_1/c, COD 4338221", "rev-vdW-DF2": 141.2, "r²SCAN-D4": 125.0, "r²SCAN+rVV10": 141.1, "PBE0-D4": 123.0}, {"member": "Co(hmds)(tmeda)(C4H14NSi2) (hmds is C[Si](C)(C)[N-][Si](C)(C)C; tmeda is CN(C)CCN(C)C; C4H14NSi2 is C[SiH](C)[N-][SiH](C)C) in P2_1, COD 4338220", "rev-vdW-DF2": 142.2, "r²SCAN-D4": 127.5, "r²SCAN+rVV10": 145.3, "PBE0-D4": 122.5}], "agreement": {"margin": 2.0, "all methods": {"on_each_member's_sign": {"agree": 2, "disagree": 0}, "on_each_pair's_order": {"agree": 0, "disagree": 0, "too_close_to_tell": 1}}, "r²SCAN-D4 against rev-vdW-DF2": {"on_each_member's_sign": {"agree": 2, "disagree": 0}, "on_each_pair's_order": {"agree": 0, "disagree": 0, "too_close_to_tell": 1}, "mean_difference": -15.4, "mean_absolute_difference_as_percent_of_the_mean_size": 10.9, "mean_absolute_difference_in_changes_between_members_as_percent_of_their_mean_size": null}, "r²SCAN+rVV10 against rev-vdW-DF2": {"on_each_member's_sign": {"agree": 2, "disagree": 0}, "on_each_pair's_order": {"agree": 0, "disagree": 0, "too_close_to_tell": 1}, "mean_difference": 1.5, "mean_absolute_difference_as_percent_of_the_mean_size": 1.1, "mean_absolute_difference_in_changes_between_members_as_percent_of_their_mean_size": null}, "PBE0-D4 against rev-vdW-DF2": {"on_each_member's_sign": {"agree": 2, "disagree": 0}, "on_each_pair's_order": {"agree": 0, "disagree": 0, "too_close_to_tell": 1}, "mean_difference": -18.9, "mean_absolute_difference_as_percent_of_the_mean_size": 13.4, "mean_absolute_difference_in_changes_between_members_as_percent_of_their_mean_size": null}}}]}